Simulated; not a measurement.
{"formula": "Ba3La3ScTe8", "space_group": "R-3m", "property": "band gap", "method": {"name": "HSE06, without phonons or spin–orbit coupling, but for the values that name the coupling", "program": "dft", "known_error": "In our tests HSE06 closed several narrow gaps, of up to 0.3 eV, and an optical one of 0.75 eV. A zero can also be false where the real crystal has a lower symmetry."}, "notes": ["The calculation keeps the crystal's symmetry, so it could miss a gap that needs orbitals or charges to order, or atoms to pair."], "structure": {"cell": {"a": 9.199, "c": 23.971}, "sites": [["Ba", "9d", 0.5, 0, 0.5], ["La", "9e", 0.5, 0, 0], ["Sc", "3a", 0, 0, 0], ["Te", "6c", 0, 0, 0.2562], ["Te", "18h", 0.157, 0.843, 0.0717]], "relaxed_in": "r²SCAN+rVV10", "starting_structure": "a calculated one from the Alexandria database"}, "values": {"band_gap_eV": 0.0, "band_gap_with_spin_orbit_eV": 0.0}, "ground_state": {"method": "r²SCAN+rVV10", "program": "dft", "energy_above_hull_meV_per_atom": 64, "band_gap_eV": 0.0, "band_gap_with_spin_orbit_eV": 0.0, "magnetic_order": "none"}, "notes_on_the_results": {"notes": ["When HSE06 is made self-consistent with spin–orbit coupling, there is still no gap.", "The remaining notes are on the crystal's structure and ground state.", "The ground state's Fermi level lies about 0.7 eV above a gap of about 1.3 eV, with 2 electrons between them for every 15 atoms."]}, "run_times": {"this_property": ["HSE06 single point with band energies (15 atoms, 3×3×3 k-mesh, bands at 4 k-points): 38 s on 16 vCPUs (AMD EPYC).", "r²SCAN+SOC single point with band energies (15 atoms, 4×4×4 k-mesh, with a search for the band edges over many further k-points): 77 s on 16 vCPUs (AMD EPYC).", "HSE06+SOC single point with band energies (15 atoms, 3×3×3 k-mesh, bands at 2 k-points): 11 min on 8 vCPUs (AMD EPYC).", "r²SCAN single point (15 atoms, 16 k-points): 17 s on 4 vCPUs (Intel Xeon).", "r²SCAN single point (15 atoms, 196 k-points): 12 s on 16 vCPUs (AMD EPYC).", "r²SCAN single point with band energies (15 atoms, 108 k-points, bands at 60 k-points): 39 s on 16 vCPUs (Intel Xeon).", "Together these used 2.2 vCPU-hours."]}}